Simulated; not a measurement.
{"formula": "Zr9Pt11", "space_group": "I4/m", "property": "optical response and colour of a metal", "method": {"name": "r²SCAN", "program": "dft", "known_error": "In our tests on 21 metals, its reflectance near 633 nm missed the measured one by 4 percentage points in the median, but by 19 to 28 in copper, TiN and AuAl₂, and in an earlier test by 38 in VN."}, "notes": ["The spectrum is that of independent particles, without local fields or spin–orbit coupling. The free electrons' damping isn't calculated, but taken as 0.1 eV. The transitions between bands are smeared by 0.1 eV, and their lifetimes, which would smooth peaks and dips, are left out.", "A reflectance is a flat surface's at normal incidence, and the colour is that of its mirror reflection in daylight. They and ε are means over polarisations. The film is free-standing and has that mean ε, and the sunlight is AM1.5G. The sphere is far smaller than the wavelength, and a value for a range is a mean over photon energy.", "The lowest plasmon is taken as the first energy at which ε₁ rises through zero with an ε₂ under 2, or under 5 if that zero is sharp. The strongest peak of energy loss can lie far higher. Over 8 eV ε₁ often grazes zero, so the plasmon can be many eV wide, and another zero could have counted. Its energy hasn't been tested against measurement."], "values": {"unscreened_plasma_energy_of_free_electrons_eV": 2.48, "least_unscreened_plasma_energy_over_polarisations_eV": 2.34, "polarisation_of_plasmon_and_onset": "along c", "lowest_plasmon_eV": 13.1, "interband_onset_eV": null, "reflectance_percent": {"450 nm": 45, "550 nm": 46, "633 nm": 51, "650 nm": 51}, "permittivity_at_633_nm": {"ε1": 0.55, "ε2": 17}, "interband_ε2": {"0.5 eV": 87, "0.75 eV": 60, "1 eV": 41, "1.25 eV": 31, "1.5 eV": 24, "2 eV": 17, "3 eV": 14, "5 eV": 12}, "colour_CIELAB": {"L*": 74, "a*": 3, "b*": 2, "C*": 3}, "sunlight_absorbed_by_an_opaque_piece_percent": 44, "daylight_through_a_10_nm_film_percent": 29, "width_of_hyperbolic_range_eV": 0.0, "absorption_of_a_small_sphere_in_water_um2_per_um3": {"400 to 700 nm": 14, "700 to 1350 nm": 5.5}, "mean_interband_ε2_from_800_to_2500_nm": 45}, "structure": {"cell": {"a": 10.432, "c": 6.812}, "sites": [["Zr", "2a", 0, 0, 0], ["Zr", "8h", 0.0951, 0.3076, 0], ["Zr", "8h", 0.2492, 0.5819, 0], ["Pt", "2b", 0, 0, 0.5], ["Pt", "4d", 0, 0.5, 0.25], ["Pt", "16i", 0.115, 0.7708, 0.2086]], "relaxed_in": "r²SCAN", "starting_structure": "a calculated one from the Materials Project"}, "ground_state": {"method": "r²SCAN", "program": "dft", "energy_above_hull_meV_per_atom": 98, "magnetic_order": "none"}, "notes_on_the_results": {"notes": ["The free electrons' plasma energy is 2.48 eV (2.3 across c and 2.7 along c). The plasmon is given for light polarised along c, where the crystal conducts best. That polarisation's ε₁ first rises through zero at 1.66 eV, but with an ε₂ of 18 that is too damped to count as a plasmon. The lowest zero that is sharp, or has little loss, is the plasmon at 13.10 eV.", "For light polarised along c, the ε₂ of the transitions between bands is already over 1 at 0.3 eV, the lowest energy that is looked at, so no onset is given. A clear window, in which it stays under 1 just above the plasmon, is looked for only where the plasmon lies under 5 eV.", "The absorption of a small sphere of it in water has no strong, clear peak between 0.5 and 5 eV, but rises to 43 μm² per μm³ by 5 eV. The sphere's plasmon needs ε₁ near −3.5 and a small ε₂.", "From 4.31 eV to 4.68 eV, ε₁ is negative for one polarisation and positive for another, and that is the widest of several such stretches. But to count as hyperbolic it has to be larger in size than ε₂ in both, and no such range is 0.05 eV wide. Within that stretch it comes nearest at 4.52 eV, where ε is −0.70 + 14i across c and 0.54 + 13i along c."]}, "run_times": {"this_property": ["r²SCAN single point with independent-particle optics (20 atoms, 180 k-points, 208 empty bands): 42 min on 16 vCPUs (AMD EPYC)."]}}